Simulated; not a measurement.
{"material": "amorphous Zr₆₆Y₂₃Nb₁₁ oxide", "family": "amorphous high-κ oxides", "design": {"base": "Zr", "second": "Y", "second_percent": 23, "third": "Nb", "third_percent": 11, "fourth": null, "fourth_percent": 0, "nitrogen": 0}, "nominal_atomic_percent": {"Nb": 3.74, "O": 65.99, "Y": 7.82, "Zr": 22.45}, "method": "One cell of this glass, which learned potentials quenched from the melt and DFT then relaxed. One cell's values scatter about the glass's. Springs kept the hot anions from pairing. So fast a quench leaves more disorder than a real glass has, and the composition may really crystallise or unmix. VASP then calculated the cells in r²SCAN+rVV10 at one k-point, without spin. A cell counts as relaxed if no force is over 0.15 eV/Å. A learned potential proposes how the ions follow a strain or a field, and directions in which it slides are pinned. That can leave one cell's modulus a fifth too high. The moduli are Voigt's averages, an upper bound. Neighbours are counted within 1.32 times the cation's usual distance to its three nearest anions, and their means are over the cations. The mean bond length averages each kind of bond's median. The formation energy is from the elements' crystals and molecules, whose runs had their own cutoff and k-meshes, with no correction. The electrons' responses are plain r²SCAN's. The spectrum is of independent electrons on a finer mesh, with the empty bands raised by HSE06's shift. Tauc's line is fitted where α is 30,000 to 200,000 per cm, and no gap is given where it ends well below the cells' lowest transitions. The index is at 633 nm, from ε∞ in a finite field, with that spectrum's dispersion.", "check_against_measurements": {"summary": "Against measurements on dense films and bulk glasses of oxides and oxynitrides, this method's mean error, and its root-mean-square error in a change, were: density 1% low and 5% (45 cases); Young's modulus 18% low and 21% (29 cases); index 1% high and 3% (34 cases); dielectric constant κ 3% low and 37% (76 cases); Tauc gap 13% low and 23% (31 cases, and 1 with no value). Over amorphous materials of all sorts, they were 1% high and 2% for 50 bond lengths, and 1% high and 13% for 53 coordination numbers. No formation energy or thermal conductivity was compared.", "properties": {"density": {"bar": "met", "least_change_taken_as_resolved": "12%"}, "Young's modulus": {"bar": "missed, with an error in a change of 21% (23% among films), against a bar of 11% and 64% for predicting no change", "least_change_taken_as_resolved": "26%"}, "refractive index": {"bar": "missed, with an error in a change of 4.1% among films, against a bar of 3.5% and 19% for predicting no change", "least_change_taken_as_resolved": "7%"}, "dielectric constant κ": {"bar": "missed, with an error in a change of 37% (45% among films), against a bar of 15% and 90% for predicting no change", "least_change_taken_as_resolved": "57%"}, "Tauc gap": {"bar": "missed, with an error in a change of 23%, against a bar of 9% and 39% for predicting no change", "least_change_taken_as_resolved": "26%"}, "mean bond length": {"bar": "missed, with an error in a change of 2.7% among films, against a bar of 2% and 22% for predicting no change", "least_change_taken_as_resolved": "4%"}, "mean coordination number": {"bar": "missed, with an error in a change of 13% (15% among films), against a bar of 10% and 69% for predicting no change", "least_change_taken_as_resolved": "17%"}}}, "known_limit": "In the comparison with measurements, five of nine films with much La or Zr had a calculated κ of 1.6 to 1.8 times the measured one, though two of LaLuO₃ had a third too little. So a rise in κ that comes from adding either may not be real.", "atoms_in_the_cell": {"Nb": 4, "O": 66, "Y": 8, "Zr": 22}, "density_g_per_cm3": 5.334, "youngs_modulus_gpa": 115.108, "mean_coordination": 6.441, "mean_bond_length_angstrom": 2.155, "formation_energy_ev_per_atom": -3.6, "static_dielectric_constant": 21.225, "refractive_index": 2.152, "tauc_gap_ev": 4.55, "bulk_modulus_gpa": 107.809, "shear_modulus_gpa": 43.534, "electronic_dielectric_constant": 4.462, "hse06_gap_between_levels_at_gamma_ev": 4.44, "failures": [], "structure_from_the_learned_potential": {"cubic_cell_side_angstrom": 10.926, "positions_angstrom": {"Nb": [[2.093, 0.897, 7.494], [1.86, 5.277, 8.489], [8.195, 7.212, 6.19], [8.904, 5.066, 9.141]], "O": [[8.883, 4.315, 2.877], [6.309, 3.101, 1.604], [2.288, 4.354, 2.288], [0.069, 5.488, 1.835], [2.01, 10.345, 4.591], [5.504, 0.343, 1.38], [4.109, 2.739, 3.636], [9.169, 3.698, 7.78], [2.514, 6.65, 7.41], [3.974, 5.897, 1.091], [9.794, 1.398, 3.005], [4.514, 4.13, 6.255], [8.125, 9.165, 9.649], [1.285, 4.475, 10.452], [0.555, 4.58, 4.393], [0.903, 7.9, 5.16], [2.509, 6.578, 9.871], [0.309, 0.327, 6.678], [8.167, 1.448, 9.32], [9.264, 6.639, 10.463], [3.0, 6.355, 4.727], [3.594, 2.578, 0.473], [0.49, 8.499, 8.526], [10.044, 9.976, 4.877], [9.668, 7.329, 2.844], [3.147, 9.439, 10.492], [7.204, 6.233, 2.266], [1.565, 4.255, 6.769], [1.494, 1.994, 3.626], [0.21, 10.185, 2.442], [3.063, 1.093, 9.127], [2.49, 0.428, 1.08], [2.28, 9.931, 7.392], [5.336, 0.551, 4.121], [0.169, 10.308, 10.657], [9.72, 6.042, 5.504], [9.41, 8.41, 6.968], [8.056, 6.385, 8.145], [2.968, 1.827, 6.153], [5.576, 2.106, 9.741], [3.164, 3.866, 8.867], [0.74, 7.802, 0.303], [6.948, 5.751, 5.475], [4.825, 8.296, 4.602], [7.875, 0.181, 6.856], [8.922, 4.154, 0.025], [5.152, 5.166, 3.349], [7.047, 4.284, 9.382], [5.329, 5.874, 8.282], [6.616, 8.125, 6.833], [8.03, 1.048, 0.993], [9.004, 9.46, 1.121], [3.446, 9.246, 2.459], [0.237, 2.158, 0.63], [10.818, 5.449, 8.341], [10.273, 2.451, 5.634], [6.804, 2.708, 4.352], [5.18, 0.292, 6.673], [7.474, 10.355, 3.182], [6.268, 2.557, 7.236], [0.784, 1.972, 8.547], [7.947, 8.245, 4.624], [4.447, 8.327, 8.054], [1.73, 7.453, 2.613], [6.149, 8.234, 0.554], [5.769, 10.372, 9.724]], "Y": [[2.723, 4.146, 4.784], [6.393, 9.829, 5.304], [6.286, 7.78, 9.036], [0.065, 3.363, 2.552], [9.518, 1.5, 7.567], [5.228, 7.239, 2.297], [4.734, 6.584, 6.257], [3.243, 0.665, 3.165]], "Zr": [[1.876, 5.995, 0.862], [7.31, 2.708, 10.697], [8.987, 5.825, 1.449], [0.267, 9.169, 6.553], [5.139, 2.109, 5.587], [10.089, 0.507, 1.115], [1.743, 9.372, 1.17], [5.183, 3.938, 8.321], [0.293, 6.476, 3.819], [2.786, 8.409, 4.216], [4.241, 3.956, 1.893], [9.182, 9.24, 3.247], [10.094, 8.587, 10.061], [7.113, 9.925, 0.388], [4.179, 0.472, 10.769], [0.175, 0.796, 4.503], [6.76, 1.329, 2.782], [10.564, 4.352, 6.324], [2.699, 8.371, 8.818], [6.475, 0.697, 8.191], [7.063, 4.702, 3.784], [1.822, 2.547, 10.317]]}}, "structure_relaxed_by_dft": {"cubic_cell_side_angstrom": 10.887, "positions_angstrom": {"Nb": [[2.122, 0.88, 7.448], [1.852, 5.176, 8.498], [8.183, 7.165, 6.182], [8.863, 5.049, 9.151]], "O": [[8.861, 4.322, 2.877], [6.341, 3.112, 1.677], [2.309, 4.371, 2.313], [0.121, 5.499, 1.857], [2.031, 10.441, 4.541], [5.488, 0.361, 1.37], [4.126, 2.745, 3.639], [9.1, 3.692, 7.761], [2.468, 6.572, 7.382], [4.024, 5.855, 1.06], [9.683, 1.395, 2.99], [4.482, 4.135, 6.229], [8.07, 9.141, 9.617], [1.33, 4.391, 10.46], [0.509, 4.5, 4.393], [0.887, 8.059, 5.059], [2.542, 6.504, 9.828], [0.317, 0.35, 6.657], [8.159, 1.452, 9.306], [9.192, 6.628, 10.475], [2.688, 6.321, 4.648], [3.652, 2.557, 0.523], [0.479, 8.43, 8.464], [9.952, 10.022, 4.866], [9.771, 7.302, 2.923], [3.147, 9.381, 10.427], [7.21, 6.274, 2.337], [1.528, 4.183, 6.78], [1.466, 2.046, 3.56], [0.224, 10.17, 2.419], [3.114, 1.076, 9.053], [2.383, 0.516, 0.9], [2.261, 9.878, 7.327], [5.318, 0.537, 4.093], [0.131, 10.26, 10.57], [9.83, 6.125, 5.569], [9.303, 8.458, 6.988], [8.038, 6.388, 8.154], [2.964, 1.841, 6.097], [5.579, 2.07, 9.72], [3.17, 3.788, 8.85], [0.737, 7.756, 0.243], [7.068, 5.635, 5.491], [4.746, 8.211, 4.551], [7.855, 0.165, 6.83], [8.888, 4.156, 0.067], [5.117, 5.196, 3.406], [7.001, 4.275, 9.384], [5.3, 5.857, 8.236], [6.552, 8.043, 6.771], [7.989, 1.011, 0.974], [8.987, 9.354, 1.107], [3.401, 9.414, 2.414], [0.167, 2.141, 0.613], [10.779, 5.385, 8.406], [10.197, 2.436, 5.611], [6.824, 2.659, 4.379], [5.155, 0.275, 6.663], [7.406, 10.219, 3.089], [6.26, 2.541, 7.21], [0.815, 1.917, 8.552], [7.928, 8.192, 4.611], [4.382, 8.277, 7.951], [1.842, 7.51, 2.499], [6.101, 8.174, 0.551], [5.756, 10.288, 9.679]], "Y": [[2.661, 4.042, 4.769], [6.351, 9.756, 5.293], [6.224, 7.775, 8.996], [0.02, 3.371, 2.497], [9.485, 1.5, 7.556], [5.216, 7.207, 2.323], [4.601, 6.549, 6.251], [3.22, 0.759, 3.035]], "Zr": [[1.911, 5.972, 0.852], [7.299, 2.706, 10.698], [9.003, 5.888, 1.52], [0.207, 9.173, 6.53], [5.124, 2.088, 5.561], [10.027, 0.488, 1.096], [1.708, 9.357, 1.083], [5.172, 3.92, 8.289], [0.532, 6.426, 3.87], [2.754, 8.539, 4.139], [4.261, 3.964, 1.902], [9.184, 9.168, 3.241], [10.019, 8.529, 9.986], [7.081, 9.854, 0.437], [4.214, 0.456, 10.696], [0.158, 0.84, 4.486], [6.797, 1.29, 2.808], [10.495, 4.344, 6.32], [2.643, 8.298, 8.764], [6.47, 0.689, 8.171], [7.045, 4.648, 3.772], [1.834, 2.422, 10.346]]}}, "run_times": ["melt and quench on the learned potential PET-MAD-S 1.6 (with VASP's single points, to correct its pressure), 6 runs (97 to 103 atoms): 6,269 to 16,049 s each on 4 vCPUs (AMD EPYC).", "r²SCAN+rVV10 relaxation in VASP, 6 runs (97 to 103 atoms): 317 to 990 s each on 16 vCPUs (AMD EPYC).", "r²SCAN response to a field in VASP, 4 runs (100 to 103 atoms): 1,390 to 2,347 s each on 16 vCPUs (AMD EPYC, Intel Xeon).", "r²SCAN+rVV10 force constants in VASP, 4 runs (100 to 103 atoms): 513 to 996 s each on 16 vCPUs (AMD EPYC, Intel Xeon).", "r²SCAN+rVV10 elastic constants in VASP, 6 runs (97 to 103 atoms): 788 to 1,267 s each on 16 vCPUs (AMD EPYC, Intel Xeon).", "HSE06 levels in VASP, 4 runs (100 to 103 atoms): 299 to 452 s each on 16 vCPUs (AMD EPYC).", "r²SCAN optical spectrum in VASP, 4 runs (100 to 103 atoms): 656 to 1,332 s each on 16 vCPUs (AMD EPYC, Intel Xeon)."]}